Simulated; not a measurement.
{"material": "Ho on AlGaSb₂(001)", "family": "semiconductors under one contact", "design": {"semiconductor": "AlGaSb2", "face": "(001)", "contact": "Ho"}, "name": "Ho on AlGaSb₂(001)", "semiconductor": "AlGaSb2", "semiconductor_face": "(001)", "contact": "Ho", "contact_structure": "hcp", "contact_space_group": "P6_3/mmc", "spin": "none, so any magnetic order is left out", "terminating_element": null, "segregated_element": null, "method": "Periodic cells of alternating semiconductor and contact, each with two interfaces and its own orientation of the contact, which takes the strain. The learned potential PET-MAD chose each cell's endings and arrangement. Our DFT code then relaxed all but the semiconductor's middle in r²SCAN (PAW, 480 eV). A barrier joins r²SCAN's Fermi level to the bulk's HSE06 band edges through the electrostatic potential in that middle, with spin–orbit coupling in the valence edge. It and the interface energy are means of the cell's two interfaces. The interface energy is against the bulk semiconductor and the strained contact, whose strain energy is the learned potential's, at the chemical potentials given, which are in the middle of any range that is left free, and against the pure element for any added atoms. That with no reservoir has each cell at the potentials that favour it least, of those that the two crystals allow with the difference between the two mixed elements held as given. A relaxation has settled once its forces are under 0.12 eV/Å and the next step promises under 0.03 eV, or once they are under 0.35 eV/Å and two steps have gained under 0.03 eV.", "check_against_measurements": {"summary": "The calculated electron barriers were compared with 84 published values, for cleanly laid metals and a few silicides on 16 semiconductors, and their difference between two semiconductors under one contact was 0.42 eV off (root mean square), or 0.38 eV without two partly finished cases. Diamond, SiC, GaN and ZnO were then set aside, as their barriers had been 0.6 to 1.2 eV off in separate checks of changing the contact, and on the other eleven it was 0.30 eV off, against 0.58 eV for predicting none, with barriers that were 0.16 eV too low on average, and nearly 0.4 eV on ZnS, ZnTe and CdTe. The difference between two contacts on one III–V crystal was worse than predicting none, and so was that between two nitrides or other such compounds on Si or Ge. On Ge, counting a later comparison, six of the seven contacts that were calculated under 0.35 eV measure 0.49 to 0.60. The ordered alloys, InAs, GaSb, AlSb, AlP, BP, BAs, BeTe, CdSe, the polar faces of CdS, compound contacts on any of these but Si and Ge, hole barriers, interface energies and the effect of changing the face are unchecked.", "properties": {"electron barrier": {"bar": "missed, with an error in a change of 0.42 eV, against a bar of 0.40 and 1.50 for predicting no change, once two partly finished cases are counted", "least_change_taken_as_resolved": "0.45 eV"}}, "failed": {"a barrier's change between two contacts on one III–V crystal": "an error in a change of 0.22 eV, against a bar of 0.40 and 0.17 for predicting no change", "a barrier's change between two nitrides or other such compounds on Si or Ge": "an error in a change of 0.36 eV, against a bar of 0.40 and 0.26 for predicting no change"}}, "known_limit": "Where our DFT code holds a lanthanide's 4f shell in the core, it uses pslibrary's PAW files with an added f projector. That projector was set by agreement with VASP, so a repeat in VASP isn't wholly independent.", "notes": ["the 4f electrons of Ho are held in the core, as for a trivalent atom", "every interface is clean and at 0 K; the search lets the outer 3 to 4 Å of each crystal mix, which for a reactive metal can take up most or all of the contact, as that may be only 11 Å thick", "the search is short and can miss the lowest arrangement, and the barriers have no image lowering or band bending", "the k-mesh is shifted to leave out the zone's centre, so states at a band's very edge aren't sampled; a negative barrier means that the Fermi level lies in the band, and its size is rough", "VASP supplied the band edges' small steps from the k-mesh to the true extrema, and the spin–orbit shift", "the learned potential was given Y in place of Ho", "the two mixed elements' chemical potentials differ as the energies of formation of AlSb and GaSb do, or as nearly as the contact allows", "AlGaSb₂ is an ordered crystal, which stands for the alloy with equal parts", "a parent compound's calculated gap is 0.2 to 0.4 eV too narrow, so this crystal's is probably narrower than the real alloy's"], "caution": "Some of these results are doubtful; see the notes after them.", "electron_barrier_eV": 0.11, "hole_barrier_eV": 0.74, "hse06_band_gap_eV": 0.85, "interface_energy_J_per_m2": -2.29, "interface_energy_with_no_reservoir_J_per_m2": -2.13, "values_are": "means over the cells", "cells_without_a_result": 0, "barrier_standard_error_eV": 0.34, "barrier_standard_error_is": "from the difference between a cell's two interfaces", "chemical_potentials_against_the_elements_eV": {"Al": -0.3, "Ga": -0.23, "Sb": -0.23, "Ho": 0.0}, "cells": [{"contact_face": "(0001)", "contact_strains_percent": [2.5, -1.4], "area_angstrom2": 57.0, "formula": "Al12Ga11Ho31Sb28", "electron_barrier_eV": 0.11, "hole_barrier_eV": 0.74, "interface_energy_J_per_m2": -2.29, "rough_electron_barriers_at_the_semiconductors_upper_and_lower_faces_from_the_field_in_its_middle_eV": [-0.24, 0.45], "k_mesh": [4, 4, 1], "largest_force_eV_per_angstrom": 0.087, "relaxation_settled": true, "thickest_mixed_layer_angstrom": 3.3, "contact_atoms": 31, "contact_atoms_over_3.6_angstrom_from_the_semiconductors": 10, "structure_from_the_learned_potential": {"lattice_angstrom": [[4.358, 4.358, 0.0], [-8.716, 4.358, 0.0], [0.69, -0.764, 42.504]], "species": ["Ho", "Ho", "Ho", "Ho", "Ho", "Sb", "Sb", "Sb", "Ho", "Ho", "Ho", "Ho", "Ho", "Ho", "Sb", "Al", "Al", "Al", "Sb", "Sb", "Sb", "Ga", "Ga", "Ga", "Sb", "Sb", "Sb", "Al", "Al", "Al", "Sb", "Sb", "Sb", "Ga", "Ga", "Ga", "Sb", "Sb", "Sb", "Al", "Al", "Al", "Sb", "Sb", "Sb", "Ga", "Ga", "Ga", "Sb", "Sb", "Sb", "Al", "Al", "Al", "Sb", "Sb", "Sb", "Ho", "Ho", "Ga", "Ga", "Ho", "Ho", "Ho", "Sb", "Sb", "Sb", "Ho", "Ho", "Ho", "Ho", "Ho", "Ho", "Ho", "Ho", "Ho", "Ho", "Ho", "Ho", "Ho", "Ho", "Ho"], "cartesian_positions_angstrom": [[-3.27, 6.371, -18.035], [2.682, 4.675, -17.766], [-0.606, 3.612, -17.764], [-4.192, 2.935, -17.754], [-6.712, 5.441, -17.745], [-4.408, 5.234, -15.331], [0.099, 5.297, -15.234], [-0.012, 1.002, -15.235], [-2.207, 7.419, -14.862], [-2.151, 3.114, -14.424], [2.151, 3.085, -14.392], [-4.263, 5.374, -12.188], [-0.1, 0.875, -12.102], [0.045, 5.366, -12.084], [-6.476, 3.301, -11.956], [2.12, 2.966, -11.391], [-2.141, 3.199, -11.259], [-2.183, 5.765, -9.96], [0.036, 2.413, -9.47], [-4.643, 6.566, -9.245], [-4.12, 2.201, -9.162], [-4.41, 4.403, -7.667], [0.008, 0.133, -7.791], [0.042, 4.39, -7.652], [-6.537, 4.358, -6.152], [2.179, 4.358, -6.152], [-2.179, 4.358, -6.152], [-2.179, 6.537, -4.608], [-6.537, 6.537, -4.608], [-2.179, 2.179, -4.608], [-4.358, 2.179, -3.064], [-4.358, 6.537, -3.064], [0.0, 2.179, -3.064], [-4.358, 4.358, -1.532], [0.0, 0.0, -1.532], [0.0, 4.358, -1.532], [-6.537, 4.358, 0.0], [2.179, 4.358, 0.0], [-2.179, 4.358, 0.0], [-2.179, 6.537, 1.544], [-6.537, 6.537, 1.544], [-2.179, 2.179, 1.544], [-4.358, 2.179, 3.088], [-4.358, 6.537, 3.088], [0.0, 2.179, 3.088], [-4.358, 4.358, 4.62], [0.0, 0.0, 4.62], [0.0, 4.358, 4.62], [-6.537, 4.358, 6.152], [2.179, 4.358, 6.152], [-2.179, 4.358, 6.152], [-2.187, 6.54, 7.662], [-6.486, 6.561, 7.682], [-2.237, 2.157, 7.675], [-0.005, 2.166, 9.215], [-4.399, 2.287, 9.342], [-4.327, 6.425, 9.358], [-2.104, 4.351, 10.281], [-6.612, 4.352, 10.298], [3.392, 4.366, 10.73], [0.972, 4.331, 10.729], [-0.006, 6.483, 12.576], [-4.366, 6.576, 12.613], [-0.006, 2.169, 12.649], [-2.227, 4.322, 13.359], [-6.45, 4.39, 13.381], [2.095, 4.332, 13.675], [-4.152, 4.139, 15.861], [2.047, 2.255, 15.916], [-0.443, 4.879, 15.901], [-3.263, 7.558, 16.016], [-1.51, 1.643, 16.07], [-4.719, 6.086, 18.838], [-1.196, 6.962, 18.78], [1.425, 4.334, 18.849], [0.527, 0.876, 18.841], [-2.106, 3.534, 18.842], [-3.261, 7.624, 21.755], [-4.113, 4.082, 21.749], [-1.489, 1.492, 21.79], [2.018, 2.339, 21.798], [-0.56, 4.929, 21.76]]}, "structure_relaxed_in_r2scan": {"lattice_angstrom": [[4.358, 4.358, 0.0], [-8.716, 4.358, 0.0], [0.689, -0.776, 42.223]], "species": ["Ho", "Ho", "Ho", "Ho", "Ho", "Sb", "Sb", "Sb", "Ho", "Ho", "Ho", "Ho", "Ho", "Ho", "Sb", "Al", "Al", "Al", "Sb", "Sb", "Sb", "Ga", "Ga", "Ga", "Sb", "Sb", "Sb", "Al", "Al", "Al", "Sb", "Sb", "Sb", "Ga", "Ga", "Ga", "Sb", "Sb", "Sb", "Al", "Al", "Al", "Sb", "Sb", "Sb", "Ga", "Ga", "Ga", "Sb", "Sb", "Sb", "Al", "Al", "Al", "Sb", "Sb", "Sb", "Ho", "Ho", "Ga", "Ga", "Ho", "Ho", "Ho", "Sb", "Sb", "Sb", "Ho", "Ho", "Ho", "Ho", "Ho", "Ho", "Ho", "Ho", "Ho", "Ho", "Ho", "Ho", "Ho", "Ho", "Ho"], "cartesian_positions_angstrom": [[-3.274, 6.372, -17.997], [2.716, 4.641, -17.74], [-0.621, 3.641, -17.706], [-4.204, 2.93, -17.701], [-6.73, 5.411, -17.717], [-4.461, 5.245, -15.327], [0.107, 5.315, -15.211], [-0.033, 1.033, -15.221], [-2.255, 7.395, -14.87], [-2.153, 3.162, -14.378], [2.128, 3.11, -14.349], [-4.272, 5.426, -12.224], [-0.116, 0.938, -12.132], [0.01, 5.432, -12.123], [-6.475, 3.375, -11.975], [2.094, 2.983, -11.388], [-2.136, 3.255, -11.297], [-2.172, 5.813, -10.038], [0.018, 2.375, -9.46], [-4.625, 6.552, -9.23], [-4.095, 2.196, -9.166], [-4.41, 4.387, -7.677], [0.008, 0.126, -7.788], [0.05, 4.38, -7.673], [-6.537, 4.358, -6.152], [2.179, 4.358, -6.152], [-2.179, 4.358, -6.152], [-2.179, 6.537, -4.608], [-6.537, 6.537, -4.608], [-2.179, 2.179, -4.608], [-4.358, 2.179, -3.064], [-4.358, 6.537, -3.064], [0.0, 2.179, -3.064], [-4.358, 4.358, -1.532], [0.0, 0.0, -1.532], [0.0, 4.358, -1.532], [-6.537, 4.358, 0.0], [2.179, 4.358, 0.0], [-2.179, 4.358, 0.0], [-2.179, 6.537, 1.544], [-6.537, 6.537, 1.544], [-2.179, 2.179, 1.544], [-4.358, 2.179, 3.088], [-4.358, 6.537, 3.088], [0.0, 2.179, 3.088], [-4.358, 4.358, 4.62], [0.0, 0.0, 4.62], [0.0, 4.358, 4.62], [-6.537, 4.358, 6.152], [2.179, 4.358, 6.152], [-2.179, 4.358, 6.152], [-2.183, 6.54, 7.708], [-6.471, 6.562, 7.718], [-2.248, 2.153, 7.718], [0.002, 2.168, 9.277], [-4.403, 2.306, 9.421], [-4.332, 6.4, 9.444], [-2.1, 4.362, 10.328], [-6.614, 4.335, 10.351], [3.383, 4.35, 10.726], [0.985, 4.352, 10.756], [-0.081, 6.478, 12.609], [-4.313, 6.619, 12.633], [-0.023, 2.148, 12.616], [-2.257, 4.26, 13.4], [-6.423, 4.448, 13.436], [2.039, 4.317, 13.629], [-4.151, 4.13, 15.893], [2.052, 2.258, 15.897], [-0.46, 4.852, 15.876], [-3.193, 7.528, 16.019], [-1.532, 1.623, 15.979], [-4.713, 6.095, 18.799], [-1.158, 6.97, 18.759], [1.463, 4.349, 18.778], [0.551, 0.9, 18.783], [-2.074, 3.544, 18.763], [-3.259, 7.618, 21.577], [-4.1, 4.081, 21.595], [-1.486, 1.496, 21.632], [2.021, 2.35, 21.654], [-0.544, 4.921, 21.596]]}}], "notes_on_the_results": {"notes": ["in cell 1 the two interfaces together are rich in the semiconductor's anions, as the search could choose among a face's endings and add atoms; a real contact with fewer to draw on could have another barrier", "at electron barriers under 0.15 eV the Fermi level is inside r²SCAN's own conduction band, whose electrons may hold the barrier up", "in its cell the two crystals have mixed, so the interface isn't abrupt: the barrier there is that of the mixed layer found, and not of the contact's own crystal and face, and the interface energy includes the heat of that reaction, as far as this thin cell and short search let it go", "the search could add or remove atoms at the chemical potentials given, as if from a reservoir, and the interface energy includes what that gained; had the two crystals been their only source, with pure elements left over or the alloy's proportions shifted, the same cells would give −2.13 J/m², or less if those elements reacted in turn", "along (001) this ordered alloy is a stack of pure planes, and the search tried only three of each face's four endings, so which parent compound's layer meets the contact, and a surplus of up to a plane, may come from that limit or from only a slight preference"]}, "run_times": ["structure search with the learned potential PET-MAD (82 atoms): 500 s on 16 vCPUs (AMD EPYC).", "r²SCAN relaxation in our DFT code (82 atoms): 97 s on 16 vCPUs (Intel Xeon).", "r²SCAN single point in our DFT code (82 atoms): 568 s on 16 vCPUs (AMD EPYC)."]}